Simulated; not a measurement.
{"formula": "Sr3Ga2O6", "space_group": "I4/mmm", "property": "point defect", "of": {"defect": "O vacancy", "site": ["O", "8g", 0, 0.5, 0.0845]}, "method": {"name": "HSE06 supercell at one k-point, with the atoms held where r²SCAN left them after a search in PBEsol, and corrected for its size", "program": "VASP 6.6.1, with our DFT code for the band gap and the permittivities, and pydefect 0.10.1 for the correction", "known_error": "Seven anion vacancies' levels were 0.5 eV from measured ones on average."}, "notes": ["The remaining notes are on the crystal's structure and ground state.", "The gap in r²SCAN is typically 20 to 30% too narrow, by our tests."], "caution": "Some of these results are doubtful; see the notes after them.", "structure": {"cell": {"a": 3.851, "c": 20.169}, "sites": [["Sr", "2a", 0, 0, 0], ["Sr", "4e", 0, 0, 0.1816], ["Ga", "4e", 0, 0, 0.3962], ["O", "4e", 0, 0, 0.3037], ["O", "8g", 0, 0.5, 0.0845]], "relaxed_in": "r²SCAN", "starting_structure": "a calculated one from the Open Quantum Materials Database"}, "values": {"host_band_gap_eV": 2.85, "stable_charges": null, "transition_levels": [{"charges": "+2/+1", "above_valence_band_eV": null, "below_conduction_band_eV": null}, {"charges": "+1/0", "above_valence_band_eV": null, "below_conduction_band_eV": null}]}, "ground_state": {"method": "r²SCAN", "program": "our DFT code", "energy_above_hull_meV_per_atom": 16, "magnetic_order": "none"}, "notes_on_the_results": {"notes": ["Charges from +2 to 0 were calculated, in a supercell of 99 atoms whose images lie 11.6 Å apart. There, at one mean-value k-point, away from Γ, VASP relaxed eight defect structures with PBEsol, and then, with r²SCAN, the best at each charge that the defect held. A relaxation stops, often at its first step in the second functional, once it is predicted to gain under 4 meV more in the first or 8 meV in the second, and that gain is counted. One that runs out of steps may have up to 50 meV left. The size correction (after Kumagai and Oba) uses a static permittivity of 11.2 to 17.3 by axis. Of two sites it is on the one that is lowest at a charge of +2, by 1.49 eV in PBEsol. Its other charges were started only there, and on another site its levels may differ.", "VASP then ran HSE06 on three of the defect's structures and on the perfect cell, with the atoms held. Those are the states that were stable in r²SCAN or might become so, and the hybrid hasn't tested any other charge. The valence-band top is the perfect cell's highest level, moved by r²SCAN's step from its k-point to the true top, and the gap of 2.8 eV is HSE06's by our DFT code.", "As the Fermi level rises through the gap, the defect's charge seems to go from +2 to +1, then 0. (+2/+1) isn't settled: at a charge of +1, the study in r²SCAN, with self-interaction taken out, traps its electron, and the hybrid binds it less than that study does, and by under 0.6 eV if at all, on a structure from that study. Whatever that state's energy, the charges +2 and 0 cross 2.66 eV above the valence-band top and 0.19 eV below the conduction-band bottom. (+1/0) isn't settled: at a charge of +1, the study in r²SCAN, with self-interaction taken out, traps its electron, and the hybrid binds it less than that study does, and by under 0.6 eV if at all, on a structure from that study. The charge of 0 may not be stable at all, since the state at a charge of +1 may lie lower. No negative state was found to be stable in the gap.", "Counting from the valence-band top, the study from r²SCAN's energies, in the same gap, has (+2/+1) at 2.22 eV; (+1/0) unsettled at 2.78 eV. That study's energy at a charge of +1 isn't plain r²SCAN's, whose self-interaction tends to spread a carrier. The trapped electron's energy is taken from its orbital, as calculated in the same structure without that carrier. Not all of that study's levels are settled.", "At a charge of +2, its 2 nearest Ga (at first 1.96 Å away) move about 0.25 Å outwards. At a charge of 0, its 2 nearest Ga (at first 1.96 Å away) move by under 0.05 Å on average.", "With self-interaction taken out, the study in r²SCAN traps an electron 0.63 eV from the conduction-band bottom, at a charge of +1. Methods can differ by half an eV or more on such a carrier, even on one structure.", "No run was made at a negative charge, since the search stops where PBEsol shows no level of the defect's own for more electrons, so such a state isn't ruled out.", "These further numbers aren't settled. A state at a charge of +1 isn't counted, since a carrier is bound less than in r²SCAN with its self-interaction taken out. If it is counted, then by HSE06's own states, at +2, +1 and 0, (+2/+1) lies 0.20 eV below the conduction-band bottom, and (+1/0) lies 0.17 eV below the conduction-band bottom.", "HSE06 often makes so wide a gap too narrow, by a few tenths of an eV or, in the widest, by over 2 eV, so levels may lie further from one edge or both than is given, and one just inside the true gap may be missed."]}, "run_times": {"this_property": ["Our DFT code, r²SCAN single point (11 atoms, 72 k-points): 7 s on 4 vCPUs (AMD EPYC).", "Our DFT code, HSE06 single point with band energies (11 atoms, 72 k-points, bands at 1 k-point): 27 s on 16 vCPUs (AMD EPYC).", "Our DFT code, r²SCAN single point with band energies (11 atoms, 144 k-points, bands at 4 k-points): 6 s on 4 vCPUs (AMD EPYC).", "Our DFT code, r²SCAN DFPT Γ-point phonons, permittivity and Born charges with their ground state (11 atoms, 100 k-points, further k-points of its own for the field's response): 22 s on 16 vCPUs (AMD EPYC).", "pydefect, finite-size charge corrections, 12 runs: 2 to 8 s each on 4 vCPUs, summing to 36 s.", "Its runs, timed or not, include those on the perfect crystal, and the semilocal search for the defect's structures."]}}